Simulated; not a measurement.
{"formula": "CuAu3", "space_group": "Pm-3m", "property": "electron–phonon coupling and superconductivity", "method": {"name": "Harmonic phonons and their coupling to the electrons by linear response in r²SCAN, without spin–orbit coupling, and then the isotropic Eliashberg equations, with an assumed μ* of 0.13, the conventional value (arXiv:cond-mat/9604124), which we take at the phonons' root mean square energy", "program": "dft", "known_error": "In our tests on 39 superconductors it gave 0.3 to 5.5 times the measured transition temperature, and typically 1.3 times, on 20 its λ was typically 1.5 times the value inferred from experiment, and a few metals that hardly superconduct, or don't, got transitions of up to 12 K."}, "notes": ["The mesh of phonons stands for a supercell 12 Å wide. The electrons' smearing of 0.4 eV, with which the phonons were calculated, can hide a weak charge-density wave. For the sums over the Fermi surface, the phonons and their coupling were interpolated onto a much denser mesh.", "Spin–orbit coupling is left out, which may matter with Au.", "A transition temperature of zero means that none was found down to 0.1 K.", "The remaining notes are on the crystal's structure and ground state.", "A real form can lie above another if it is made at high pressure or temperature. DFT can also misrank two forms, as r²SCAN puts rutile above anatase, and hcp Co above bcc."], "caution": "Some of these results are doubtful; see the notes after them.", "values": {"electron_phonon_coupling_lambda": 0.23, "lambda_by_the_element_that_moves": {"Cu": 0.05, "Au": 0.18}, "three_lowest_branches_share_of_lambda_percent": 42, "most_strongly_coupled_share_of_the_zone_that_gives_half_of_lambda_percent": 43, "superconducting_temperature_K": 0.0, "superconducting_temperature_at_other_mu_star_K": {"0.10": 0, "0.16": 0}, "superconducting_temperature_anisotropic_K": 0.0, "sommerfeld_coefficient_with_phonon_enhancement_mJ_per_K2_per_mol_of_formula_units": 3.3, "states_of_both_spins_at_fermi_level_per_eV_per_atom": 0.28, "plasma_energy_eV": 7.5, "root_mean_square_fermi_speed_1e6_m_per_s": 1.11, "coupling_weighted_logarithmic_mean_phonon_energy_meV": 8.5, "coupling_weighted_root_mean_square_phonon_energy_meV": 11, "lambda_times_mean_square_phonon_energy_meV2": 27, "phonon_energy_below_which_half_of_lambda_lies_meV": 9.6, "highest_phonon_energy_meV": 23}, "structure": {"cell": {"a": 4.01}, "sites": [["Cu", "1a", 0, 0, 0], ["Au", "3c", 0, 0.5, 0.5]], "relaxed_in": "r²SCAN", "starting_structure": "a measured one from the Crystallography Open Database"}, "ground_state": {"method": "r²SCAN", "program": "dft", "energy_above_hull_meV_per_atom": 13, "magnetic_order": "none"}, "notes_on_the_results": {"notes": ["With an eighth of the points on the mesh for the Fermi surface, λ comes out 2% higher. The full mesh's density of states is within 3% of the converged one. The phonons' own mesh wasn't refined. The phonons were calculated directly at none of the wavevectors that would double the primitive cell, so an instability there could be missed.", "The remaining notes are on the crystal's structure and ground state.", "Another structure of this formula, one from Alexandria in space group P4/mmm, lies 10 meV per atom below the crystal."]}, "run_times": {"this_property": ["r²SCAN single point (4 atoms, 128 k-points): 4 s on 4 vCPUs (AMD EPYC).", "r²SCAN relaxation, 2 runs (4 atoms, 2 steps): 7 s (9×9×9 k-mesh) and 13 s (3,456 k-points) on 4 vCPUs (AMD EPYC).", "r²SCAN DFPT electron–phonon coupling with its ground state, Boltzmann resistivity and Eliashberg equations (4 atoms, 9×9×9 k-mesh, 3×3×3 q-mesh, 24×24×24 fine k- and q-mesh): 2.9 min on 16 vCPUs (AMD EPYC).", "Together these used 48 vCPU-minutes."]}}